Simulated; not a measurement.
{"formula": "Cd2OS", "space_group": "Cm", "property": "elastic stiffness", "method": {"name": "r²SCAN, from the stresses under strains of about 1% with the atoms relaxed, at 0 K", "program": "dft", "known_error": "In our tests of r²SCAN on semiconductors and insulators without moments, the bulk modulus was typically 6% from the measured one (167 crystals), and the shear modulus 4%, mostly too high (57)."}, "notes": ["The constants are the independent ones, in Voigt's notation, with x along a and y in the plane of a and b.", "The first three moduli are a polycrystal's, as Hill's means of Reuss's and Voigt's bounds, and they give the sound speeds and the Debye temperature. The hydrostatic bulk modulus is a single crystal's, in the limit of zero pressure. The minimum conductivity is Cahill's estimate of what vibrations alone would carry in the same solid fully disordered, at high temperature, and isn't the crystal's.", "An elastically stable crystal can still have unstable vibrations.", "The remaining notes are on the crystal's structure and ground state.", "The gap of an oxide of Zn, Cd, In or tetravalent Sn in r²SCAN is often half the real one."], "caution": "Some of these results are doubtful; see the notes after them.", "values": {"bulk_modulus_GPa": 67.7, "shear_modulus_GPa": 15.8, "young_modulus_GPa": 43.9, "poisson_ratio": 0.39, "elastically_stable": true, "elastic_constants_GPa": {"C11": 113, "C12": 53.6, "C13": 57.9, "C22": 106, "C23": 56.9, "C33": 78.2, "C44": 18.9, "C55": 17.8, "C66": 13.4, "C15": 0.1, "C25": 5.4, "C35": -14.3, "C46": 5.2}, "density_g_per_cm3": 5.64, "hydrostatic_bulk_modulus_GPa": 64.9, "bulk_modulus_bounds_GPa": [64.9, 70.5], "shear_modulus_bounds_GPa": [12.9, 18.6], "universal_anisotropy_index": 2.3, "bulk_over_shear_modulus": 4.29, "young_moduli_along_x_y_z_GPa": [62.9, 48.3, 22.6], "linear_compressibilities_along_x_y_z_per_TPa": [2.07, 1.68, 11.6], "longitudinal_sound_speed_km_per_s": 3.97, "transverse_sound_speed_km_per_s": 1.67, "mean_sound_speed_km_per_s": 1.89, "debye_temperature_K": 207, "minimum_lattice_thermal_conductivity_W_per_m_K": 0.55}, "structure": {"cell": {"a": 12.881, "b": 3.899, "c": 6.564, "beta": 102.65}, "sites": [["Cd", "2a", 0, 0, 0], ["Cd", "2a", 0.2127, 0, 0.697], ["Cd", "2a", 0.4479, 0, 0.4121], ["Cd", "2a", 0.7349, 0, 0.1439], ["O", "2a", 0.1714, 0, 0.003], ["O", "2a", 0.9079, 0, 0.2484], ["S", "2a", 0.4148, 0, 0.7768], ["S", "2a", 0.6493, 0, 0.4601]], "relaxed_in": "r²SCAN", "starting_structure": "a calculated one from the Alexandria database"}, "ground_state": {"method": "r²SCAN", "program": "dft", "energy_above_hull_meV_per_atom": 82, "magnetic_order": "none"}, "notes_on_the_results": {"notes": ["The crystal is so anisotropic that its polycrystal's shear modulus, and what follows from that, is only a rough guide.", "The remaining notes are on the crystal's structure and ground state.", "Another structure of this formula, one from Alexandria in space group I-42d, lies 10 meV per atom below the crystal."]}, "run_times": {"this_property": ["r²SCAN relaxation in a fixed cell for the elastic constants, 9 runs (8 atoms, 384 k-points): from 18 s (3 steps) to 46 s (5 steps) on 16 vCPUs (AMD EPYC), summing to 4.7 min.", "r²SCAN single point for the elastic constants (8 atoms, 384 k-points): 31 s on 4 vCPUs (AMD EPYC).", "Together these used 78 vCPU-minutes."]}}